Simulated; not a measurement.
{"formula": "WCo3Ni4", "space_group": "I4/mmm", "property": "electric field gradients and quadrupole couplings", "method": {"name": "r²SCAN", "program": "our DFT code", "known_error": "In our tests on 74 crystals, none a known magnet or with a U, 83 quadrupole couplings lay typically 10% from the measured ones, but small ones can be far off, and in four salts with nearly degenerate d orbitals Fe's Mössbauer splittings were mostly 1.6 to 3 times too large."}, "notes": ["The gradients are for atoms at rest. Vzz is the tensor's principal value of largest size. A coupling is the size of eQVzz/h, for the isotope's tabulated quadrupole moment Q (Stone, IAEA, INDC(NDS)-0833, 2021). A site's number counts its element's sites in the structure's order.", "Spin–orbit coupling is left out, which can move the gradients at and beside W. In our tests it moved some heavy elements' by next to nothing, and Bi's in Bi₂Se₃ by over half.", "The gradient at Ni is less sure than the known error says. In our repeats of gradients over 0.3 × 10²¹ V/m² that passed our other checks, our DFT code's and VASP's sizes differed by over a quarter at 17 of 48 sites of Ni and 12 of 44 of Ir, against 4% of all others.", "We haven't compared a gradient at W with measurement, so the known error doesn't cover it.", "The gradients are those of the magnetic state, whose order, uneven filling of the orbitals or slight distortion can give a site a gradient or an asymmetry that the structure's symmetry forbids. Where it makes a site's atoms differ, the largest is given. An NQR line leaves out the hyperfine field of that order, which would split it.", "The remaining notes are on the crystal's structure and ground state.", "r²SCAN puts the magnetic metals Cr, Fe and Co too low in energy beside many of their compounds, so one that has been made can seem unstable, most of all where that element is among its competing phases.", "r²SCAN can give a metal moments that are too large, or that the real one lacks, and can choose the wrong order."], "caution": "Some of these results are doubtful; see the notes after them.", "structure": {"cell": {"a": 3.484, "c": 14.738}, "sites": [["W", "2a", 0, 0, 0], ["Co", "2b", 0, 0, 0.5], ["Co", "4e", 0, 0, 0.2524], ["Ni", "8g", 0, 0.5, 0.1262]], "relaxed_in": "r²SCAN", "starting_structure": "a calculated one from the Alexandria database"}, "values": {"sites": {"W": {"Vzz_1e21_V_per_m2": -1.8, "asymmetry": 0.0}, "Co1": {"Vzz_1e21_V_per_m2": -0.53, "asymmetry": 0.0, "Vzz_axis": "along c", "isotope": "59Co", "quadrupole_coupling_size_MHz": 5.41, "highest_NQR_line_MHz": 1.16}, "Co2": {"Vzz_1e21_V_per_m2": -3.7, "asymmetry": 0.0, "Vzz_axis": "along c", "isotope": "59Co", "quadrupole_coupling_size_MHz": 37.6, "highest_NQR_line_MHz": 8.05}, "Ni": {"Vzz_1e21_V_per_m2": -1.87, "asymmetry": 0.34, "isotope": "61Ni", "quadrupole_coupling_size_MHz": 7.31, "highest_NQR_line_MHz": 3.73}}}, "ground_state": {"method": "r²SCAN", "program": "our DFT code", "energy_above_hull_meV_per_atom": 90, "magnetic_order": "ferromagnetic"}, "notes_on_the_results": {"notes": ["At Co1, a coarser mesh of k-points changes the gradient by 6%.", "By Löwdin's projections, Co1's d orbitals hold 7.87 electrons, and dxy + dx²−y² − (dxz + dyz)/2 − dz² is −0.02, with z along the axis of Vzz; Co2's d orbitals hold 7.70 electrons, and dxy + dx²−y² − (dxz + dyz)/2 − dz² is −0.11, with z along the axis of Vzz. These counts move charge from anions to cations, so they compare only between sites with like neighbours, and to about 0.03 electron. A positive imbalance makes Vzz more positive, but uneven p orbitals, which aren't counted, often outweigh it.", "At W and Ni, a coarser mesh of k-points may change the gradient by up to a quarter, or by 0.04 × 10²¹ V/m² where it is small."]}, "run_times": {"this_property": ["Our DFT code, r²SCAN single point with electric field gradients, 2 runs (8 atoms, spin-polarised): 63 s (4,608 k-points) and 76 s (1,944 k-points) on 16 vCPUs.", "Our DFT code, r²SCAN single point (8 atoms, 1,125 k-points, spin-polarised): 3.1 min on 4 vCPUs (Intel Xeon).", "Together these used 49 vCPU-minutes."]}}